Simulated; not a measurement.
{"guest": "Mg", "face": "Al₃Ta(110)", "about": "Mg in place of Ta, from the face inwards. That bears on whether it gathers at the face of a growing film of Al3Ta, or is buried in it. The face was cut from the crystal with a = 3.85, c = 8.55 Å, with Al outermost.", "method": "Plane-wave PAW DFT in VASP 6.6.1, with its usual datasets at 450 eV. rev-vdW-DF2 made the structures, from the proposals of the learned potential PET-MAD. RPBE, BEEF-vdW and r²SCAN+rVV10 are single points on those, with all lengths scaled to each one's own lattice. The face is an ideal one, in a small cell with no other defect, and energies are electronic unless they say otherwise. The slab is Al42Ta12, 10.8 Å thick with its lowest 18 atoms held, in a cell of 0.70 nm² by 24.4 Å. Its k-mesh is 3×3 for structures and 4×4 shifted for energies, which are extrapolated from a Gaussian smearing of 0.2 eV, and have a dipole correction. The slab's runs have no spin, and each state was tested for a magnet from one start in rev-vdW-DF2. Against rev-vdW-DF2's, lengths are +0.9% in RPBE, +0.2% in BEEF-vdW, -0.5% in r²SCAN+rVV10. The guest is counted from solid Mg, and the atom that it replaces from solid Ta, which needn't be in equilibrium with this compound.", "search": "One Ta atom was replaced in each of 2 of its planes. At each site, PET-MAD relaxed 32 starts up to 1.5 Å off the site, and DFT the lowest one or two that stayed within 2.4 Å of it and left the other atoms on theirs. Any structure in which whole planes of the film had slid was set aside, even if lower, since these values are for the unfaulted film. The guest may be lower between the atoms, on top of the face, or where a neighbour has filled the site, none of which is sought here, and nor is any barrier.", "known_errors": ["Our check against measurements, mostly quoted ones, had only lone atoms in pure metals, with no halogen and only two on a lattice site. It added the interstitials' zero-point energies. For the deepest H's energy against the enthalpy of solution in the bulk, in 14 cases (H), rev-vdW-DF2 was off by a mean 0.11 eV (24% of their mean size), and by 21% in the changes between them, which met our mark. The first figure is 42% in RPBE, 52% in BEEF-vdW and 23% in r²SCAN+rVV10. For the face's state against the deepest, beside the enthalpy of segregation, in 15 cases (C, S, Si and H), rev-vdW-DF2 was off by a mean 0.29 eV (23% of their mean size), and by 56% in the changes between them, which missed our mark. The first figure is 25% in RPBE, 25% in BEEF-vdW and 30% in r²SCAN+rVV10. Those on a lattice site were off by 0.70 eV (50%) and 0.75 eV (79%), against measurements that we had marked beforehand as weak.", "In random samples, the differences between a case's states and tops moved by a mean 0.01 eV (1% of their mean size) and at most 0.10 eV, in 174 cases, with two more k-points each way in rev-vdW-DF2. Lone atoms' formation energies then moved by a mean 0.01 eV (1% of their mean size) and at most 0.14 eV, in 171 cases. The Bader charges' grid wasn't tested.", "Our DFT code, a second code with its own datasets, differed on the energies between states and tops by a mean 0.02 eV (1% of their mean size) and at most 0.14 eV, in 122 cases, and in r²SCAN+rVV10 by a mean 0.02 eV (1% of their mean size) and at most 0.15 eV, in 122 cases. It didn't repeat the formation energies.", "On lattice sites, a larger slab moved those differences in rev-vdW-DF2 by a mean 0.11 eV (13% of their mean size) and at most 0.53 eV, in 18 cases, and the formation energies by a mean 0.09 eV (5% of their mean size) and at most 0.59 eV, in 20 cases.", "Between the atoms, a larger slab moved those differences in rev-vdW-DF2 by a mean 0.08 eV (4% of their mean size) and at most 0.37 eV, in 9 cases, and the formation energies by a mean 0.05 eV (4% of their mean size) and at most 0.20 eV, in 9 cases.", "With three times the starts, on the same potential, 1 of 119 states and 1 of 15 tops were new or over 0.05 eV lower."], "sites": [{"site_under_the_outermost_atoms_Å": 1.3, "the_guest_lies": "in the site", "formation_energy_eV": {"rev-vdW-DF2": 1.12, "RPBE": 1.24, "BEEF-vdW": 1.26, "r²SCAN+rVV10": 1.45, "range": "0.33 eV, 26% of their mean size", "signs": "agree"}, "energy_over_that_at_4.0_Å_eV": {"rev-vdW-DF2": -0.5, "RPBE": -0.37, "BEEF-vdW": -0.42, "r²SCAN+rVV10": -0.48, "range": "0.13 eV, 29% of their mean size", "signs": "agree"}, "in_rev-vdW-DF2": {"move_off_the_site_Å": 0.56, "height_over_the_clean_face's_outermost_atoms_Å": -0.7, "nearest_neighbours_Å": {"Al": [2.75, 2.75, 2.83, 2.83, 2.83, 2.83, 3.14, 3.17, 3.17, 3.17, 3.17]}, "bader_charge_e": 1.42, "largest_move_of_a_film_atom_Å": 0.25, "it_and_its_neighbours_Å": "Mg 0.00 0.00 -0.70; Al 0.00 -2.72 -1.07; Al 0.00 2.72 -1.07; Al 2.32 1.37 0.17; Al 2.32 -1.38 0.17; Al -2.32 -1.38 0.17; Al -2.32 1.37 0.17; Al 0.00 0.00 -3.84; Al -2.12 1.38 -2.60; Al -2.12 -1.38 -2.60; Al 2.12 1.38 -2.60; Al 2.12 -1.38 -2.60"}}, {"site_under_the_outermost_atoms_Å": 4.0, "the_guest_lies": "in the site", "formation_energy_eV": {"rev-vdW-DF2": 1.61, "RPBE": 1.61, "BEEF-vdW": 1.68, "r²SCAN+rVV10": 1.93, "range": "0.32 eV, 19% of their mean size", "signs": "agree"}, "in_rev-vdW-DF2": {"move_off_the_site_Å": 0.21, "height_over_the_clean_face's_outermost_atoms_Å": -3.76, "nearest_neighbours_Å": {"Al": [2.76, 2.76, 2.84, 2.84, 2.84, 2.84, 2.92, 2.99, 3.0, 3.0, 3.0, 3.0]}, "bader_charge_e": 1.46, "largest_move_of_a_film_atom_Å": 0.28, "it_and_its_neighbours_Å": "Mg 0.00 0.00 -3.76; Al 0.00 -2.76 -3.95; Al 0.00 2.76 -3.95; Al 2.18 -1.39 -2.58; Al -2.18 -1.39 -2.58; Al -2.18 1.39 -2.58; Al 2.18 1.39 -2.58; Al 0.00 0.00 -6.68; Al 0.00 0.00 -0.77; Al -2.15 1.38 -5.34; Al 2.15 1.38 -5.34; Al -2.15 -1.38 -5.34; Al 2.15 -1.38 -5.34"}}], "run_times": ["rev-vdW-DF2 single points on a crystal at several volumes in VASP, 3 runs (1 to 4 atoms): 398 to 495 s each on 16 vCPUs (AMD EPYC).", "RPBE single points on a crystal at several volumes in VASP, 3 runs (1 to 4 atoms): 25 to 73 s each on 16 vCPUs (AMD EPYC).", "BEEF-vdW single points on a crystal at several volumes in VASP, 3 runs (1 to 4 atoms): 386 to 571 s each on 16 vCPUs (AMD EPYC).", "r²SCAN+rVV10 single points on a crystal at several volumes in VASP, 3 runs (1 to 4 atoms): 97 to 232 s each on 16 vCPUs (AMD EPYC).", "a search with the learned potential PET-MAD, 3 runs (54 atoms): 42 to 49 s each on 16 vCPUs (AMD EPYC).", "rev-vdW-DF2 relaxation of a slab in VASP, with the learned potential PET-MAD choosing the steps, 4 runs (54 atoms): 311 to 472 s each on 16 vCPUs (AMD EPYC, Intel Xeon).", "rev-vdW-DF2 single point on a slab in VASP, with Bader's charges by critic2, 3 runs (54 atoms): 277 to 369 s each on 16 vCPUs (AMD EPYC, Intel Xeon).", "RPBE, BEEF-vdW and r²SCAN+rVV10 single points on a slab in VASP, 3 runs (54 atoms): 1,135 to 1,582 s each on 16 vCPUs (AMD EPYC).", "rev-vdW-DF2 test for spin in VASP, 3 runs (54 atoms): 876 to 2,893 s each on 16 vCPUs (AMD EPYC, Intel Xeon)."]}